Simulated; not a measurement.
{"subject": "Diffusion of one Cu adatom on two layers of pseudomorphic W on Ta(110)", "series": ["Adatoms on two layers of pseudomorphic W on Ta(110), in which the adatom changes", "Cu adatoms on Ta(110), with a pseudomorphic cap beneath them, in which the cap changes"], "substrate": "The cell has Ta₄₈W₃₂ and one adatom, in 11.41 × 11.41 Å at 109°, and is 24.8 Å high. It was cut from the bcc crystal (a = 3.294 Å in r²SCAN+rVV10), with close-packed rows along x, and its lowest 32 atoms are held. The added element's arrangement is a chosen model, begun on the sites that continue the metal's own stacking, and wasn't compared with others, such as mixed, clustered or misfitted ones. The clean slab was relaxed in each semilocal method, also from one random shake, which found nothing lower by over 0.02 eV. No other reconstruction was tried, whatever the real face does.", "method": {"r²SCAN+rVV10": "Plane-wave PAW in the DFT code, with a cutoff of 450 eV (the middle of a smooth one), 3 × 3 k-points centred on Γ, Gaussian smearing of 0.15 eV extrapolated to zero, and a dipole correction. Sites and saddles were run without spin, unless a test of each found a lower magnetic state. Each site and saddle is converged to 0.03 eV/Å on DFT's own forces, and each saddle's DFT curvature along its path is negative or nearly zero, unless a doubt says otherwise. Forces had an SCF tolerance of 1e-6 eV an atom, which is looser than the default. Each energy had the default, and the program's search for lower electronic states.", "PBEsol": "Converged in the same way at its own lattice constant (-0.4%), with a cutoff of 420 eV. Its points began at r²SCAN+rVV10's, and it had no search of its own for other sites or paths.", "RPBE": "Converged in the same way at its own lattice constant (+1.4%), with a cutoff of 420 eV. Its points began at r²SCAN+rVV10's, and it had no search of its own for other sites or paths.", "search": "The learned potential PET-MAD-S v1.6.0, corrected to this case's 9 r²SCAN+rVV10 points, proposed the structures. From 6 unlike places it found 1 site and traced 2 paths between sites, and 2 exchanges with one surface atom, of which DFT followed the lowest if it came within about 0.6 eV of the hops. Every energy here is DFT's, but which sites a saddle joins, and the stability of each point in other directions, rest on that corrected potential. An exchange that DFT didn't follow can still end far below the adatom's lowest site.", "left_out": "The energies have no zero-point or thermal part, and no spin–orbit coupling. The cell is neutral, and the surface has no defects but those named."}, "known_errors": ["No measurement on a strained, capped, alloyed or partly covered metal was compared. Against 87 measured barriers on flat faces, mostly of metals, r²SCAN+rVV10's median error is 26% (0.08 eV), more often too high than too low, which misses our mark of 20%. Between cases that share an adatom or a substrate and differ by over 0.1 eV, it has the right order in 169 of 186 pairs, with a mean error of 47% of the mean difference. The measurements have errors too, and those of different laboratories sometimes differ severalfold. On the 67 that all three have, the median errors are 25% in r²SCAN+rVV10, 26% in PBEsol and 19% in RPBE.", "Against 26 measured adsorption energies of metal atoms, nearly all on metals, r²SCAN+rVV10's median error is 26% (0.53 eV; always guessing the measured median gives 15%), and it binds too strongly in 21. That misses our mark of 10%.", "A harder search from other starts, begun on another potential, was made for 24 random cases of this sort. It changed none of 31 barriers by over 0.03 eV, and 2 more had a value in only one of the searches. Rearranged structures are only met by chance, and it met one over 0.1 eV below the usual search's lowest in 1 of those cases. In one its lowest site was 1.6 eV (20%) higher.", "In 15 random cases on flat metals, two more layers with a finer k-mesh and more vacuum changed barriers by a mean of 0.01 eV (2% of their mean size) and at most 0.03 eV, and adsorption energies by a mean of 0.04 eV (1% or less of their mean size) and at most 0.14 eV. In 1 case the larger cell gave no barrier. In one more the two cells' lowest sites were unlike structures, 2.8 eV apart.", "In 11 random cases on flat metals, a wider cell changed barriers by a mean of 0.01 eV (3% of their mean size) and at most 0.07 eV, and adsorption energies by a mean of 0.04 eV (1% of their mean size) and at most 0.11 eV. In one more the two cells' lowest sites were unlike structures, 1.1 eV apart."], "meanings": "An adsorption energy is from the clean slab and the free atom, and is negative where the atom binds. A barrier for hopping is the highest saddle on the lowest route that was found from the adatom's lowest site to a copy of it, less that site's energy. A structure counts as rearranged, and not as a site, if an atom of the slab has left its place, or if the adatom lies over 2 Å below where it would touch the slab from above (by covalent radii).", "energies_eV": {"barrier for hopping, in the easiest direction": {"r²SCAN+rVV10": 0.37, "PBEsol": 0.371, "RPBE": 0.295}, "adsorption energy": {"r²SCAN+rVV10": -3.884, "PBEsol": -3.827, "RPBE": -3.028}}, "agreement_between_methods": ["The barrier for hopping spans 0.076 eV among these 3 methods, or 22% of their mean size.", "The adsorption energy spans 0.856 eV among these 3 methods, or 24% of their mean size.", "They agree on the sign of each energy that more than one of them gives."], "rates_per_second": {"about": "At 25, 100, 250 and 400 °C, for crossing one copy of that saddle from the site that its barrier counts from, by transition-state theory with no tunnelling or recrossing. Every method takes r²SCAN+rVV10's prefactors, which treat the adatom alone, on a held slab, as a quantum harmonic oscillator. The prefactors haven't been checked against measurements, and an error of 0.1 eV in a barrier changes a rate 49-fold at 25 °C and 5.6-fold at 400 °C.", "hopping, in the easiest direction": {"prefactor": "6.8e11, 6.8e11, 6.8e11, 6.8e11 (from vibrations of 0.6, 4.2 and 5.2 THz at the site, and 3.6 and 5.7 THz across the saddle)", "r²SCAN+rVV10": "3.8e5, 6.9e6, 1.9e8, 1.2e9", "PBEsol": "3.7e5, 6.7e6, 1.8e8, 1.1e9", "RPBE": "7.1e6, 7.1e7, 9.8e8, 4.2e9", "fastest_over_slowest": "19, 11, 5.4, 3.7"}}, "routes_in_r²SCAN+rVV10": {"barrier for hopping, in the easiest direction": "Routes of this height span the whole plane. On the corrected potential one of them has 1 move, of 2.9 Å, and advances by (2.9, 0.0) Å."}, "sites_and_saddles_in_r²SCAN+rVV10": {"lowest site": {"place": "a long bridge (the lattice's own site)", "nearest_neighbours_A": "2 W at 2.49, 1 W at 2.86, 1 W at 2.95", "height_over_the_clean_slab's_outermost_atom_A": 1.76, "most_displaced_atom_of_the_slab": "W, by 0.11 Å", "adatom's_Bader_charge_e": -0.29, "adatom's_Hirshfeld_moment_muB": 0.0, "change_in_the_work_function_eV": -0.12, "atoms_around_the_adatom_A": "Cu 0.00 0.00 0.00; W -1.06 -1.40 -1.76; W 0.97 1.47 -1.76; W 1.87 -1.32 -1.72; W -1.96 1.38 -1.72; W -0.05 0.03 -3.77"}, "saddle of the hop": {"energy_over_the_lowest_site_eV": 0.37, "place": "a short bridge", "nearest_neighbours_A": "2 W at 2.48", "height_over_the_clean_slab's_outermost_atom_A": 1.94, "most_displaced_atom_of_the_slab": "W, by 0.10 Å", "adatom's_Bader_charge_e": -0.23, "adatom's_Hirshfeld_moment_muB": 0.0, "change_in_the_work_function_eV": -0.21, "adatom's_rough_share_of_the_motion_along_the_path": 0.98, "atoms_around_the_adatom_A": "Cu 0.00 0.00 0.00; W -0.50 1.44 -1.95; W 0.50 -1.44 -1.95; W 2.37 1.34 -1.92; W -2.37 -1.34 -1.92; W 3.33 -1.36 -1.94; W -3.33 1.36 -1.94"}}, "clean_surface": {"work_function_eV": {"r²SCAN+rVV10": 4.76, "PBEsol": 4.71, "RPBE": 4.47}, "top_layer's_d_band_centre_from_the_Fermi_level_eV": {"r²SCAN+rVV10": {"W": 0.22}}}, "free_atom": {"moment_muB": {"r²SCAN+rVV10": 1.0, "PBEsol": 1.0, "RPBE": 1.0}}, "run_times": ["r²SCAN+rVV10 relaxation of a bulk metal in the DFT code (1 atoms): 12 s on 8 vCPUs (AMD EPYC).", "r²SCAN+rVV10 relaxation of a clean slab (80 atoms): 1,236 s on 16 vCPUs (AMD EPYC).", "search for sites and paths on the learned potential PET-MAD-S v1.6.0 (81 atoms): 252 s on 8 vCPUs (AMD EPYC).", "r²SCAN+rVV10 single points that steer the search in the DFT code, 2 runs (81 atoms): 134 to 259 s each on 16 vCPUs (AMD EPYC, Intel Xeon).", "search for sites and paths on the learned potential PET-MAD-S v1.6.0, corrected to the DFT points so far, 3 runs (81 atoms): 108 to 254 s each on 8 vCPUs (AMD EPYC, Intel Xeon).", "r²SCAN+rVV10 points that settle a minimum, and its search for lower states, in the DFT code (81 atoms): 1,492 s on 16 vCPUs (AMD EPYC).", "r²SCAN+rVV10 points that settle a saddle, and its search for lower states, in the DFT code (81 atoms): 1,548 s on 16 vCPUs (AMD EPYC).", "r²SCAN+rVV10 single point of a clean slab, with the search for lower states, in the DFT code (80 atoms): 2,513 s on 16 vCPUs (Intel Xeon).", "r²SCAN+rVV10 states of a free atom in the DFT code (1 atoms): 31 s on 8 vCPUs (AMD EPYC).", "r²SCAN+rVV10 single points for the adatom's vibrations in the DFT code, 2 runs (81 atoms): 709 to 967 s each on 16 vCPUs (Intel Xeon, Intel Xeon 6975P-C).", "PBEsol relaxation of a bulk metal in the DFT code (1 atoms): 8 s on 8 vCPUs (AMD EPYC).", "PBEsol relaxation of a clean slab, 2 runs (80 atoms): 43 to 527 s each on 16 vCPUs (AMD EPYC).", "PBEsol single point of a clean slab, with the search for lower states, in the DFT code (80 atoms): 1,170 s on 16 vCPUs (Intel Xeon).", "PBEsol states of a free atom in the DFT code (1 atoms): 11 s on 8 vCPUs (AMD EPYC).", "PBEsol points that settle a minimum, and its search for lower states, in the DFT code (81 atoms): 1,130 s on 16 vCPUs (AMD EPYC 9755).", "PBEsol points that settle a saddle, and its search for lower states, in the DFT code (81 atoms): 692 s on 16 vCPUs (AMD EPYC).", "RPBE relaxation of a bulk metal in the DFT code (1 atoms): 9 s on 8 vCPUs (AMD EPYC).", "RPBE relaxation of a clean slab, 2 runs (80 atoms): 52 to 631 s each on 16 vCPUs (AMD EPYC).", "RPBE single point of a clean slab, with the search for lower states, in the DFT code (80 atoms): 682 s on 16 vCPUs (AMD EPYC).", "RPBE states of a free atom in the DFT code (1 atoms): 11 s on 8 vCPUs (AMD EPYC).", "RPBE points that settle a minimum, and its search for lower states, in the DFT code (81 atoms): 1,445 s on 16 vCPUs (Intel Xeon).", "RPBE points that settle a saddle, and its search for lower states, in the DFT code (81 atoms): 1,676 s on 16 vCPUs (Intel Xeon)."]}